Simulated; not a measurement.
{"property": "binding energies and charge levels of a defect pair", "host": "silicon", "formula": "Si", "space_group": "Fd-3m", "defect": "As on a site of Si next to an interstitial C", "symbol": "As_Si–C_i", "method": "The defects' values and the gaps are calculated by DFT, and not measured. The main ones are the hybrid HSE06's, with r²SCAN's beside them where those were obtained. The program is the DFT code, a plane-wave PAW code, at 420 eV, with one mean-value k-point in each supercell. In every functional the cell is held at r²SCAN's lattice, and the host's sites and the distances between them are r²SCAN's. At each charge r²SCAN relaxed many starts in the small cell (sites, bonds made or broken, spins and random moves), and the best of those in the main cell. HSE06 then relaxed the best few at the charges that might be stable, with further starts where a carrier might settle on one atom. In the main cell the lowest states' energies add r²SCAN's change from that k-point to a 2×2×2 mesh. Charged cells have Kumagai and Oba's correction (Phys. Rev. B 89, 195205), by our own code, with the static permittivity. Band edges are the perfect crystal's in the same functional, a hybrid's from a coarse mesh plus r²SCAN's change to a fine one, and they aren't shifted to the measured gap. As a check of the size, r²SCAN's lowest structures were relaxed again in the large cell. There is no spin–orbit coupling, dispersion term or vibrational energy. Each run's spin is collinear and fixed. Open shells with no net spin were tried only on dangling bonds in a covalent crystal, or where some moments had turned over by themselves. Holes on separate anions were mostly tried only with parallel spins, so their net spin is undecided.", "known_error": "Against 60 measured levels of pairs, most of them in Si and none a deep one in an oxide, this method's HSE06 missed by 0.09 eV on average and by at most 0.42, so close levels or spins may be in the wrong order, and 14 of the 60 came out metastable or at or beyond a band's edge. Against 18 measured binding energies HSE06 missed by 0.21 eV on average and by at most 0.74, nearly always binding too strongly. Other functionals' values weren't checked against measurements. Levels in wide-gap oxides and nitrides are probably less sure, since they move with the share of exact exchange. The large cell moved about 95% of r²SCAN's levels and bindings by 0.09 eV or less, though it tends to move a layered host's further. Searching 61 defects again, with three times the random moves, found a lower state in HSE06 for 5 of them, by 0.2 to 0.5 eV, and at 7 of 183 stable charges.", "definitions": "The two parts are nearest neighbours of their kinds of site, and an interstitial lies beside its partner or on an atom beside it. A binding energy is the separate parts' energy less the pair's, so it's positive where they attract. At a fixed charge the parts share it in the cheapest way that their counted states allow, which may leave a hole (h⁺) or an electron (e⁻) to the crystal. At a given Fermi level each has its own stable charge, and electrons come and go at that level. A neutral defect is the lowest of its neutral state and its charged ones with their carriers given to the crystal, at the band's edge or self-trapped. Each charge has the lowest sites, shape and spin that were found for it, so a level may join states on unlike sites. Levels are thermodynamic. Stable charges, structures and unlabelled values are HSE06's. A level at or just beyond an edge is of a localised state, and may lie inside the real gap, above all where HSE06's is too narrow. Another functional's values are for the same charges, from its own valence band, and may lie outside its own gap. They're left out where no such state was obtained in it, or its lowest isn't counted. A state isn't counted if a carrier has over 30% of its weight spread on the far half of the atoms, so shallow, hydrogen-like levels are missing, and such a donor or acceptor shows as charged across the gap. Nor is one in which the host breaks down at an extreme charge, by joining its anions with more holes than the parts bring or by further atoms leaving their sites, though most that have a milder charge's shape do count, as do most pairs with v_O at +2. Such states weren't searched in full. A state's energy is its cell's less the perfect cell's, with its electrons exchanged at the valence band's top and no reservoir for its atoms. Its nearest atoms are in Å from its middle. An atom's moment is the spin in its share of the cell, which can be a neighbour's dangling bond's. A small v is a vacancy.", "notes_with_values_in_HSE06_unless_they_name_another_method": [], "band_gap_eV": {"HSE06": 1.14, "r2SCAN": 0.77}, "binding_energies": {"at_fixed_charge": [{"reaction": "As_Si(+1) + C_i(0) → As_Si–C_i(+1)", "binding_eV": {"HSE06": 0.21, "r2SCAN": 0.2, "r2SCAN_in_the_large_cell": 0.2}}, {"reaction": "As_Si(+1) + C_i(-1) → As_Si–C_i(0)", "binding_eV": {"HSE06": 0.55, "r2SCAN": 0.46, "r2SCAN_in_the_large_cell": 0.46}}, {"reaction": "As_Si(+1) + C_i(-1) + e⁻ → As_Si–C_i(-1)", "binding_eV": {"HSE06": 0.87}}], "by_fermi_level_in_HSE06": [{"fermi_level": "the valence band's top", "reaction": "As_Si(+1) + C_i(+1) + e⁻ → As_Si–C_i(+1)", "binding_eV": {"HSE06": -0.12}}, {"fermi_level": "mid-gap", "reaction": "As_Si(+1) + C_i(0) → As_Si–C_i(+1)", "binding_eV": {"HSE06": 0.21}}, {"fermi_level": "the conduction band's bottom", "reaction": "As_Si(+1) + C_i(-1) + e⁻ → As_Si–C_i(-1)", "binding_eV": {"HSE06": 0.87}}], "between_neutral_defects_in_HSE06": {"binding_eV": {"HSE06": 0.67}, "with_their_carriers_in_the_crystal": ["As_Si(+1)"]}}, "stable_charges_in_HSE06": [1, 0, -1], "charge_transition_levels": [{"transition": "(+1/0)", "above_valence_band_eV": {"HSE06": 0.68, "r2SCAN": 0.45, "r2SCAN_in_the_large_cell": 0.44}, "below_conduction_band_in_HSE06_eV": 0.46}, {"transition": "(0/-1)", "above_valence_band_eV": {"HSE06": 0.82, "r2SCAN": 0.58, "r2SCAN_in_the_large_cell": 0.57}, "below_conduction_band_in_HSE06_eV": 0.33}], "levels_at_or_just_beyond_an_edge_in_HSE06": [{"transition": "(+2/+1)", "above_valence_band_eV": {"HSE06": -0.09, "r2SCAN": -0.26, "r2SCAN_in_the_large_cell": -0.27}, "below_conduction_band_in_HSE06_eV": 1.23}], "parts_alone": {"As_Si": {"stable_charges_in_HSE06": [1], "charge_transition_levels": []}, "C_i": {"stable_charges_in_HSE06": [1, 0, -1], "charge_transition_levels": [{"transition": "(+1/0)", "above_valence_band_eV": {"HSE06": 0.33, "r2SCAN": 0.13, "r2SCAN_in_the_large_cell": 0.12}, "below_conduction_band_in_HSE06_eV": 0.82}, {"transition": "(0/-1)", "above_valence_band_eV": {"HSE06": 1.01, "r2SCAN": 0.7, "r2SCAN_in_the_large_cell": 0.69}, "below_conduction_band_in_HSE06_eV": 0.13}]}}, "states": [{"method": "HSE06, with r²SCAN's change to the finer mesh in its energy", "charge": 3, "stable_for_fermi_levels_eV": null, "net_spin_μB": 0, "structure": "One C lies between the sites, with 3 Si at 1.76 to 1.84 Å. One As lies on a 4-fold site of Si, with 4 Si at 2.43 to 2.56 Å. Those two atoms are 3.78 Å apart.", "energy_eV": {"HSE06": -4467.99}, "of_which_Kumagai_Oba_correction_eV": 0.918}, {"method": "HSE06, with r²SCAN's change to the finer mesh in its energy", "charge": 2, "stable_for_fermi_levels_eV": null, "net_spin_μB": 1, "structure": "One As lies on a 4-fold site of Si, with 4 Si at 2.39 to 2.42 Å. One C lies between the sites, with 3 Si at 1.77 to 1.86 Å. Those two atoms are 3.28 Å apart. Its largest moments, in μB, are 0.56 on C.", "energy_eV": {"HSE06": -4468.707}, "of_which_Kumagai_Oba_correction_eV": 0.489}, {"method": "HSE06, with r²SCAN's change to the finer mesh in its energy", "charge": 1, "stable_for_fermi_levels_eV": [0.0, 0.68], "net_spin_μB": 0, "structure": "One As lies on a 4-fold site of Si, with 4 Si at 2.39 to 2.42 Å. One C lies between the sites, with 3 Si at 1.74 to 1.82 Å. Those two atoms are 3.27 Å apart.", "energy_eV": {"HSE06": -4468.792}, "of_which_Kumagai_Oba_correction_eV": 0.143, "nearest_atoms": ["As -0.01 -1.38 -0.87", "C 0.01 1.38 0.87", "Si -0.03 1.41 2.61", "Si 1.26 0.22 0.38", "Si -1.20 2.64 0.35", "Si 1.40 -2.76 -2.23", "Si -1.41 0.05 -2.22", "Si -1.38 -2.70 0.61", "Si -2.77 1.40 -0.84", "Si 2.78 1.42 -0.89"], "next_state_found": {"method": "HSE06, with r²SCAN's change to the finer mesh in its energy", "higher_by_eV": {"HSE06": 0.15}, "net_spin_μB": 0, "structure": "One C lies between the sites, with 3 Si at 1.73 to 1.82 Å. One As lies on a 4-fold site of Si, with 4 Si at 2.43 to 2.58 Å. Those two atoms are 3.78 Å apart."}}, {"method": "HSE06, with r²SCAN's change to the finer mesh in its energy", "charge": 0, "stable_for_fermi_levels_eV": [0.68, 0.82], "net_spin_μB": 1, "structure": "One As lies between the sites, with 1 C at 1.90 Å and 3 Si at 2.34 to 2.77 Å. One C lies 0.98 Å from a 4-fold site of Si, with 2 Si at 1.85 to 1.86 Å and 1 As at 1.90 Å. Those two atoms are 1.90 Å apart. Its largest moments, in μB, are 0.63 on C.", "energy_eV": {"HSE06": -4468.113}, "of_which_Kumagai_Oba_correction_eV": 0, "nearest_atoms": ["As -0.19 0.21 0.91", "C 0.19 -0.21 -0.91", "Si 1.45 -1.46 -1.44", "Si -1.03 1.01 -1.61", "Si 1.77 1.19 1.71", "Si -1.20 -1.76 1.70", "Si 0.28 2.54 2.91", "Si -2.31 2.30 0.00", "Si -2.55 -0.29 2.91"], "next_state_found": {"method": "HSE06, with r²SCAN's change to the finer mesh in its energy", "higher_by_eV": {"HSE06": 0.06}, "net_spin_μB": 1, "structure": "One As lies on a 4-fold site of Si, with 4 Si at 2.39 to 2.42 Å. One C lies between the sites, with 3 Si at 1.77 to 1.80 Å. Those two atoms are 3.27 Å apart. Its largest moments, in μB, are 0.42 on Si."}}, {"method": "HSE06, with r²SCAN's change to the finer mesh in its energy", "charge": -1, "stable_for_fermi_levels_eV": [0.82, 1.14], "net_spin_μB": 0, "structure": "One As lies between the sites, with 1 C at 1.87 Å and 3 Si at 2.33 to 2.73 Å. One C lies between the sites, with 2 Si at 1.81 Å and 1 As at 1.87 Å. Those two atoms are 1.87 Å apart.", "energy_eV": {"HSE06": -4467.294}, "of_which_Kumagai_Oba_correction_eV": 0.058, "nearest_atoms": ["As -0.18 0.19 0.90", "C 0.18 -0.19 -0.90", "Si 1.41 -1.41 -1.41", "Si -1.00 1.00 -1.58", "Si -1.19 -1.73 1.74", "Si 1.74 1.20 1.74", "Si -2.30 2.30 0.02", "Si 0.27 2.56 2.94", "Si -2.56 -0.27 2.94"], "next_state_found": {"method": "HSE06, with r²SCAN's change to the finer mesh in its energy", "higher_by_eV": {"HSE06": 0.24}, "net_spin_μB": 0, "structure": "One C lies between the sites, with 3 Si at 1.78 to 1.80 Å. One As lies on a 4-fold site of Si, with 4 Si at 2.37 to 2.42 Å. Those two atoms are 3.28 Å apart. Of the host's other atoms, these have drawn apart: Si–Si from 2.36 to 3.21 Å."}}], "search": {"charges_tried": [-3, -2, -1, 0, 1, 2, 3, 4, 5], "r2SCAN_relaxations_in_the_small_cell": 711, "r2SCAN_relaxations_in_the_main_cell": 55, "HSE06_relaxations": 22}, "host_crystal": {"lattice": "relaxed in r²SCAN", "primitive_cell_Å": ["0.0000 2.7221 -2.7221", "-2.7221 -2.7221 0.0000", "0.0000 2.7221 2.7221"], "atoms_Å": ["Si -2.0415 0.6805 -2.0416", "Si -0.6805 2.0416 2.0416"], "static_permittivity_in_r2SCAN_xx_yy_zz": [11.7, 11.7, 11.7], "supercells": {"small": {"atoms": 64, "nearest_image_Å": 10.9}, "main": {"atoms": 216, "nearest_image_Å": 16.3, "matrix": [[-3, -6, -3], [-3, 0, 3], [-3, 0, -3]], "k_point": [0.23, -0.23, -0.25]}, "large": {"atoms": 512, "nearest_image_Å": 21.8}}}, "run_times": ["search of many r²SCAN relaxations, four at a time, in the small cell, 14 runs (64 to 65 atoms): 672 to 2,541 s each on 16 vCPUs (AMD EPYC).", "r²SCAN relaxation, in the main cell, 56 runs: 70 to 897 s each on 8 vCPUs (AMD EPYC, Intel Xeon).", "HSE06 band edges, in the primitive cell (2 atoms): 7 s on 32 vCPUs (AMD EPYC).", "r²SCAN band edges, in the primitive cell, 2 runs (2 atoms): 6 to 14 s each on 32 vCPUs (AMD EPYC).", "HSE06 relaxation, in the main cell, 23 runs: 7 to 24 s each on one H100.", "r²SCAN single point, in the main cell on 2×2×2 k-points, 30 runs: 87 to 444 s each on 16 vCPUs (AMD EPYC).", "r²SCAN single point, in the main cell, 13 runs: 75 to 172 s each on 8 vCPUs (AMD EPYC, Intel Xeon).", "r²SCAN relaxation, in the large cell: 113 s on 32 vCPUs (AMD EPYC).", "r²SCAN relaxation, in the large cell, 4 runs: 9 to 20 s each on one H100."]}